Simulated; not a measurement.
{"formula": "CoSi4", "space_group": "P3_121", "property": "plasma frequency and Fermi velocity", "method": {"name": "r²SCAN", "program": "The DFT code and BoltzTraP2 26.3.1", "known_error": "In our tests on 28 metals, its plasma frequencies missed the measured ones by 13% in the median and were mostly too high, most of all in the magnets Fe and FeSn, at 1.7 and 2.6 times the measured."}, "notes": ["BoltzTraP2 interpolated the bands from 336 irreducible k-points. The sums over the Fermi surface are at 300 K, without spin–orbit coupling. The plasma frequency is Drude's, unscreened. All electrons are taken to have one mean free path λ, which isn't calculated. Correlations that make electrons heavier are left out.", "The remaining notes are on the crystal's structure and ground state.", "r²SCAN puts the magnetic metals Cr, Fe and Co too low in energy beside many of their compounds, so one that has been made can seem unstable, most of all where that element is among its competing phases."], "values": {"plasma_frequency_eV": 2.31, "rms_fermi_velocity_1e5_m_per_s": 2.97, "resistivity_times_mean_free_path_1e-16_ohm_m2": 31.4, "lowest_plasma_frequency_eV": 2.26, "highest_plasma_frequency_eV": 2.42, "resistivity_times_mean_free_path_along_best_axis_1e-16_ohm_m2": 30.9, "resistivity_times_mean_free_path_along_worst_axis_1e-16_ohm_m2": 32.5}, "structure": {"cell": {"a": 5.713, "c": 7.243}, "sites": [["Co", "3a", 0.3115, 0, "1/3"], ["Si", "3b", 0.0569, 0, "5/6"], ["Si", "3b", 0.6077, 0, "5/6"], ["Si", "6c", 0.232, 0.4813, 0.9454]], "relaxed_in": "r²SCAN", "starting_structure": "a guess, made by putting other elements into a known structure and scaling its cell"}, "ground_state": {"method": "r²SCAN", "program": "dft", "energy_above_hull_meV_per_atom": 167, "magnetic_order": "none"}, "notes_on_the_results": {"notes": ["The plasma frequency is 2.26 eV in the ab plane and 2.42 along c, with a root mean square of 2.31.", "The resistivity times λ is 30.9 × 10⁻¹⁶ Ω m² in the ab plane and 32.5 along c, with a harmonic mean of 31.4."]}, "run_times": {"this_property": ["r²SCAN single point with band energies, 5 runs (15 atoms, 288 k-points): from 9 s (bands at 55 k-points) to 29 s (bands at 336 k-points) on 16 vCPUs (AMD EPYC), summing to 98 s.", "BoltzTraP2, band interpolation and Boltzmann transport, 3 runs (15 atoms, 4 bands): from 2 s (55 irreducible k-points) to 3 s (336 irreducible k-points) on 4 vCPUs (Intel Xeon), summing to 8 s.", "Together these used 27 vCPU-minutes."]}}